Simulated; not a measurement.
{"formula": "YAgAu2", "space_group": "Pmmn", "property": "Bader charges", "method": {"name": "r²SCAN, with Bader's analysis of the density", "program": "our DFT code", "known_error": "In our tests on over 100 crystals, our DFT code's and VASP's mean charges of an element differed by 0.01 e in the median, and by about 0.3 e at most, in perchlorates, where our DFT code's match a calculation with all the electrons."}, "notes": ["A Bader charge is not an oxidation state: in a salt it's usually smaller, and in an alloy it also counts how the atoms share the space.", "Our own script averages the atoms' charges, and gives any maximum of the density on a bond between two like atoms of a non-metal or metalloid to those atoms.", "Electrons between the atoms, as in an electride, count as an atom's unless the density has a maximum there.", "The values leave out spin–orbit coupling."], "values": {"mean_charges_e": {"Y": 1.82, "Ag": -0.12, "Au": -0.85}, "mean_basin_volumes_Å3": {"Y": 14.2, "Ag": 18.7, "Au": 23.6}}, "structure": {"origin_choice": 2, "cell": {"a": 4.949, "b": 6.436, "c": 5.025}, "sites": [["Y", "2a", 0.25, 0.25, 0.1778], ["Ag", "2b", 0.25, 0.75, 0.198], ["Au", "4e", 0.25, 0.5058, 0.6832]], "relaxed_in": "r²SCAN", "starting_structure": "a calculated one from the Open Quantum Materials Database"}, "ground_state": {"method": "r²SCAN", "program": "our DFT code", "energy_above_hull_meV_per_atom": 39, "magnetic_order": "none"}, "run_times": {"this_property": ["Our DFT code, r²SCAN single point with Bader charges (8 atoms, 588 k-points): 25 s on 4 vCPUs (AMD EPYC)."]}}